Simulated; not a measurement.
{"formula": "CaPt4In", "space_group": "F-43m", "property": "optical response and colour of a metal", "method": {"name": "r²SCAN", "program": "dft", "known_error": "In our tests on 21 metals, its reflectance near 633 nm missed the measured one by 4 percentage points in the median, but by 19 to 28 in copper, TiN and AuAl₂, and in an earlier test by 38 in VN."}, "notes": ["The spectrum is that of independent particles, without local fields or spin–orbit coupling. The free electrons' damping isn't calculated, but taken as 0.1 eV. The transitions between bands are smeared by 0.1 eV, and their lifetimes, which would smooth peaks and dips, are left out.", "A reflectance is a flat surface's at normal incidence, and the colour is that of its mirror reflection in daylight. They and ε are means over polarisations. The film is free-standing and has that mean ε, and the sunlight is AM1.5G. The sphere is far smaller than the wavelength, and a value for a range is a mean over photon energy.", "The lowest plasmon is taken as the first energy at which ε₁ rises through zero with an ε₂ under 2, or under 5 if that zero is sharp."], "values": {"unscreened_plasma_energy_of_free_electrons_eV": 3.93, "lowest_plasmon_eV": null, "interband_onset_eV": null, "reflectance_percent": {"450 nm": 69, "550 nm": 59, "633 nm": 57, "650 nm": 56}, "permittivity_at_633_nm": {"ε1": 4.4, "ε2": 29}, "interband_ε2": {"0.5 eV": 54, "0.75 eV": 74, "1 eV": 34, "1.25 eV": 30, "1.5 eV": 20, "2 eV": 29, "3 eV": 11, "5 eV": 7.4}, "colour_CIELAB": {"L*": 81, "a*": 3, "b*": -6, "C*": 6}, "sunlight_absorbed_by_an_opaque_piece_percent": 40, "daylight_through_a_10_nm_film_percent": 17, "absorption_of_a_small_sphere_in_water_um2_per_um3": {"400 to 700 nm": 13, "700 to 1350 nm": 5.2}, "mean_interband_ε2_from_800_to_2500_nm": 46}, "structure": {"cell": {"a": 7.593}, "sites": [["Ca", "4a", 0, 0, 0], ["Pt", "16e", 0.6246, 0.6246, 0.6246], ["In", "4c", 0.25, 0.25, 0.25]], "relaxed_in": "r²SCAN", "starting_structure": "a calculated one from the Alexandria database"}, "ground_state": {"method": "r²SCAN", "program": "dft", "energy_above_hull_meV_per_atom": 41, "magnetic_order": "none"}, "notes_on_the_results": {"notes": ["The mean ε₁ first rises through zero at 0.41 eV, but with an ε₂ of 54 that is too damped to count as a plasmon. The mean ε has no plasmon up to 24 eV.", "Up to 8 eV, the mean ε₂ of the transitions between bands has local peaks of 99 at 0.6 eV and 28 at 2.0 eV. It is already over 1 at 0.3 eV, the lowest energy that is looked at, so no onset is given.", "Between 0.5 and 5 eV, a small sphere of it in water absorbs with its most prominent peak at 1.44 eV, where its cross-section for each volume is 7.4 μm² per μm³ and ε is −0.25 + 20i. By 5 eV that cross-section has risen further, to 61. The sphere's plasmon needs ε₁ near −3.5 and a small ε₂."]}, "run_times": {"this_property": ["r²SCAN single point with independent-particle optics (6 atoms, 8×8×8 k-mesh, 106 bands, k·p interpolation between the k-points): 49 s on 4 vCPUs (AMD EPYC)."]}}